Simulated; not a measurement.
{"subject": "Diffusion of one Pd adatom on fcc Co(100)", "series": ["Adatoms on fcc Co(100), in which the adatom changes", "Pd adatoms on metals' fcc (100) faces, in which the substrate's metal changes"], "substrate": "The cell has Co₈₀ and one adatom, in 10.06 × 10.06 Å at 90°, and is 22.8 Å high. It was cut from the fcc crystal (a = 3.557 Å in RPBE), with close-packed rows along x, and its lowest 32 atoms are held. In RPBE the slab's moments of over 0.3 μB are all parallel. The clean slab was relaxed in each semilocal method, also from one random shake, which found nothing lower by over 0.02 eV. No other reconstruction was tried, whatever the real face does.", "method": {"RPBE": "Plane-wave PAW in the DFT code, with a cutoff of 420 eV (the middle of a smooth one), 3 × 3 k-points centred on Γ, Gaussian smearing of 0.15 eV extrapolated to zero, and a dipole correction. Spin is collinear, with a free moment. Each site and saddle is converged to 0.03 eV/Å on DFT's own forces, and each saddle's DFT curvature along its path is negative or nearly zero, unless a doubt says otherwise. Forces had an SCF tolerance of 1e-6 eV an atom, which is looser than the default. Each energy had the default, and the program's search for lower electronic states. In a magnetic slab that search keeps the order of the slab's moments.", "r²SCAN+rVV10": "Converged in the same way at its own lattice constant (-1.5%), with a cutoff of 510 eV. Its points began at RPBE's, and it had no search of its own for other sites or paths.", "search": "The learned potential PET-OMat-S v1.0.0 and then PET-MAD-S v1.6.0, corrected to this case's 52 RPBE points, proposed the structures. From 5 unlike places it found 1 site and traced 1 path between sites. Exchange with the surface's atoms isn't covered. Every energy here is DFT's, but which sites a saddle joins, and the stability of each point in other directions, rest on that corrected potential.", "left_out": "The energies have no zero-point or thermal part, and no spin–orbit coupling. The cell is neutral, and the surface has no defects but those named."}, "known_errors": ["Against 87 measured barriers on flat faces, mostly of metals, r²SCAN+rVV10's median error is 26% (0.08 eV), more often too high than too low, which misses our mark of 20%. Between cases that share an adatom or a substrate and differ by over 0.1 eV, it has the right order in 169 of 186 pairs, with a mean error of 47% of the mean difference. The measurements have errors too, and those of different laboratories sometimes differ severalfold. On the 67 that all three have, the median errors are 25% in r²SCAN+rVV10, 26% in PBEsol and 19% in RPBE.", "Against 26 measured adsorption energies of metal atoms, nearly all on metals, r²SCAN+rVV10's median error is 26% (0.53 eV; always guessing the measured median gives 15%), and it binds too strongly in 21. That misses our mark of 10%.", "A harder search from other starts, begun on another potential, was made for 24 random cases of this sort. It changed none of 31 barriers by over 0.03 eV, and 2 more had a value in only one of the searches. Rearranged structures are only met by chance, and it met one over 0.1 eV below the usual search's lowest in 1 of those cases. In one its lowest site was 1.6 eV (20%) higher.", "In 15 random cases on flat metals, two more layers with a finer k-mesh and more vacuum changed barriers by a mean of 0.01 eV (2% of their mean size) and at most 0.03 eV, and adsorption energies by a mean of 0.04 eV (1% or less of their mean size) and at most 0.14 eV. In 1 case the larger cell gave no barrier. In one more the two cells' lowest sites were unlike structures, 2.8 eV apart.", "In 11 random cases on flat metals, a wider cell changed barriers by a mean of 0.01 eV (3% of their mean size) and at most 0.07 eV, and adsorption energies by a mean of 0.04 eV (1% of their mean size) and at most 0.11 eV. In one more the two cells' lowest sites were unlike structures, 1.1 eV apart."], "meanings": "An adsorption energy is from the clean slab and the free atom, and is negative where the atom binds. A barrier for hopping is the highest saddle on the lowest route that was found from the adatom's lowest site to a copy of it, less that site's energy. A structure counts as rearranged, and not as a site, if an atom of the slab has left its place, or if the adatom lies over 2 Å below where it would touch the slab from above (by covalent radii).", "energies_eV": {"barrier for hopping, in the easiest direction": {"RPBE": 0.507, "r²SCAN+rVV10": 0.605}, "adsorption energy": {"RPBE": -3.202, "r²SCAN+rVV10": -4.06}}, "rates_per_second": {"about": "At 25, 100, 250 and 400 °C, for crossing one copy of that saddle from the site that its barrier counts from, by transition-state theory with no tunnelling or recrossing. Every method takes RPBE's prefactors, which treat the adatom alone, on a held slab, as a quantum harmonic oscillator. The prefactors haven't been checked against measurements, and an error of 0.1 eV in a barrier changes a rate 49-fold at 25 °C and 5.6-fold at 400 °C.", "hopping, in the easiest direction": {"prefactor": "2.3e12, 2.3e12, 2.3e12, 2.3e12 (from vibrations of 2.4, 2.4 and 4.4 THz at the site, and 2.5 and 4.6 THz across the saddle)", "RPBE": "6.1e3, 3.2e5, 3.0e7, 3.6e8", "r²SCAN+rVV10": "1.3e2, 1.5e4, 3.4e6, 6.7e7"}}, "routes_in_RPBE": {"barrier for hopping, in the easiest direction": "Routes of this height span the whole plane. On the corrected potential one of them has 1 move, of 2.5 Å, and advances by (-2.5, 0.0) Å."}, "sites_and_saddles_in_RPBE": {"lowest site": {"place": "a fourfold hollow", "nearest_neighbours_A": "4 Co at 2.55", "height_over_the_clean_slab's_outermost_atom_A": 1.84, "most_displaced_atom_of_the_slab": "Co, by 0.04 Å", "adatom's_Bader_charge_e": -0.33, "adatom's_Hirshfeld_moment_muB_along_the_top_layer's": 0.33, "change_in_the_work_function_eV": -0.15, "atoms_around_the_adatom_A": "Pd 0.00 0.00 0.00; Co 1.27 -1.27 -1.81; Co -1.27 -1.27 -1.81; Co 1.27 1.27 -1.81; Co -1.27 1.27 -1.81; Co 0.00 0.00 -3.53"}, "saddle of the hop": {"energy_over_the_lowest_site_eV": 0.507, "place": "a bridge", "nearest_neighbours_A": "2 Co at 2.41", "height_over_the_clean_slab's_outermost_atom_A": 1.96, "most_displaced_atom_of_the_slab": "Co, by 0.08 Å", "adatom's_Bader_charge_e": -0.26, "adatom's_Hirshfeld_moment_muB_along_the_top_layer's": 0.31, "change_in_the_work_function_eV": -0.14, "adatom's_rough_share_of_the_motion_along_the_path": 0.95, "atoms_around_the_adatom_A": "Pd 0.00 0.00 0.00; Co -1.31 -0.01 -2.03; Co 1.32 -0.01 -2.02; Co -1.24 2.48 -1.93; Co 1.25 2.48 -1.93; Co -1.24 -2.50 -1.93; Co 1.25 -2.50 -1.93; Co 0.01 1.26 -3.68; Co 0.01 -1.28 -3.68"}}, "clean_surface": {"work_function_eV": {"RPBE": 4.36, "r²SCAN+rVV10": 4.43}, "top_layer's_d_band_centre_from_the_Fermi_level_eV": {"RPBE": {"Co": -1.45}}, "largest_Hirshfeld_moment_of_an_atom_muB": {"RPBE": 1.9, "r²SCAN+rVV10": 1.97}}, "free_atom": {"moment_muB": {"RPBE": 0.0, "r²SCAN+rVV10": 0.0}}, "run_times": ["r²SCAN+rVV10 relaxation of a bulk metal in the DFT code (1 atoms): 13 s on 8 vCPUs (AMD EPYC).", "r²SCAN+rVV10 relaxation of a clean slab (80 atoms): 447 s on 16 vCPUs (AMD EPYC).", "RPBE relaxation of a bulk metal in the DFT code (1 atoms): 6 s on 8 vCPUs (AMD EPYC).", "RPBE relaxation of a clean slab, 2 runs (80 atoms): 51 to 376 s each on 16 vCPUs (AMD EPYC, Intel Xeon).", "search for sites and paths on the learned potential PET-OMat-S v1.0.0 (81 atoms): 275 s on 8 vCPUs (AMD EPYC).", "RPBE single points that steer the search in the DFT code, 9 runs (81 atoms): 13 to 20 s each on one H100.", "search for sites and paths on the learned potential PET-OMat-S v1.0.0, corrected to the DFT points so far, 2 runs (81 atoms): 397 to 497 s each on 8 vCPUs (AMD EPYC, Intel Xeon).", "RPBE points that settle a minimum, and its search for lower states, in the DFT code, 2 runs (81 atoms): 40 to 106 s each on one H100.", "RPBE points that settle a saddle, and its search for lower states, in the DFT code, 3 runs (81 atoms): 44 to 112 s each on one H100.", "search for sites and paths on the learned potential PET-MAD-S v1.6.0, corrected to the DFT points so far, 3 runs (81 atoms): 270 to 810 s each on 8 vCPUs (AMD EPYC, Intel Xeon).", "RPBE single point of a clean slab, with the search for lower states, in the DFT code (80 atoms): 361 s on 16 vCPUs (AMD EPYC).", "RPBE states of a free atom in the DFT code (1 atoms): 18 s on 8 vCPUs (AMD EPYC).", "RPBE single points for the adatom's vibrations in the DFT code, 2 runs (81 atoms): 29 to 40 s each on one H100.", "r²SCAN+rVV10 single point of a clean slab, with the search for lower states, in the DFT code (80 atoms): 563 s on 16 vCPUs (Intel Xeon).", "r²SCAN+rVV10 states of a free atom in the DFT code (1 atoms): 108 s on 8 vCPUs (AMD EPYC).", "r²SCAN+rVV10 points that settle a minimum, and its search for lower states, in the DFT code (81 atoms): 66 s on one H100.", "r²SCAN+rVV10 points that settle a saddle, and its search for lower states, in the DFT code (81 atoms): 66 s on one H100."]}